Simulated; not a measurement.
{"material": "amorphous Si₆₅Sr₂₀B₁₅ oxynitride with 47% N", "nominal_atomic_percent": {"B": 6.26, "N": 27.39, "O": 30.89, "Si": 27.12, "Sr": 8.34}, "how_its_cells_were_made": "The learned potential PET-MAD-S 1.6 cooled 6 melts of about 100 atoms (starting temperature 3600 to 4300 K) at 100 to 120 K/ps, with its pressure corrected to DFT's, to 45% of their starting temperature, and then to 300 K in a few ps. VASP, in r²SCAN+rVV10 without spin, then relaxed each glass's atoms and volume at 0 K. Springs kept the hot anions from pairing. So fast a quench leaves more disorder than a real glass has, and the composition may really crystallise or unmix.", "caution": "Some of these results are doubtful; see the notes after them.", "cell": "Number 1 of 6. One cell's values scatter about the glass's.", "atoms_in_the_cell": {"B": 6, "N": 26, "O": 30, "Si": 26, "Sr": 8}, "structure": {"method": "A learned potential's quench, last relaxed in r²SCAN+rVV10 by our DFT code.", "cubic_cell_side_angstrom": 11.102, "positions_angstrom": {"B": [[9.73, 5.27, 10.41], [2.4, 9.68, 7.14], [0.46, 8.96, 5.7], [4.64, 10.93, 6.78], [10.68, 6.38, 8.55], [1.76, 5.69, 8.89]], "N": [[8.3, 8.0, 2.04], [3.35, 10.65, 6.74], [10.87, 9.07, 9.37], [0.59, 5.75, 3.59], [5.73, 8.72, 0.81], [6.98, 4.24, 9.38], [6.39, 10.02, 2.91], [4.68, 4.9, 2.86], [5.55, 0.61, 1.22], [8.66, 10.7, 9.71], [5.6, 5.77, 0.33], [9.65, 5.64, 9.04], [8.48, 5.75, 0.19], [10.76, 7.27, 7.4], [8.51, 0.38, 1.51], [2.47, 8.59, 8.1], [5.44, 1.79, 9.89], [5.83, 7.36, 3.33], [3.55, 7.1, 1.45], [5.87, 2.79, 7.24], [3.39, 9.93, 2.06], [5.98, 11.1, 6.8], [7.76, 1.76, 8.33], [3.06, 5.92, 8.27], [7.17, 4.13, 4.21], [0.93, 9.74, 6.8]], "O": [[11.05, 0.68, 4.14], [4.03, 3.24, 0.78], [8.23, 7.1, 5.9], [5.04, 7.89, 7.48], [8.35, 8.21, 10.26], [1.31, 8.16, 2.56], [4.99, 4.94, 5.7], [1.65, 5.12, 5.97], [10.05, 4.85, 5.58], [9.69, 1.61, 10.46], [10.66, 10.32, 0.56], [6.37, 3.3, 1.05], [0.22, 2.54, 2.08], [1.29, 8.16, 5.03], [10.16, 8.87, 5.41], [10.48, 7.68, 0.57], [1.36, 4.4, 8.52], [3.15, 6.84, 4.04], [9.35, 2.73, 3.64], [6.99, 1.61, 3.27], [8.66, 8.94, 7.67], [0.69, 3.12, 4.64], [3.22, 3.28, 6.95], [7.91, 1.78, 5.65], [4.28, 7.71, 9.93], [10.64, 4.62, 0.04], [0.86, 6.62, 9.31], [1.77, 8.8, 0.15], [10.38, 1.11, 7.87], [4.79, 2.78, 4.73]], "Si": [[7.0, 0.39, 2.23], [2.43, 4.66, 7.28], [9.21, 1.1, 8.9], [6.68, 8.4, 2.29], [5.27, 2.09, 0.39], [4.36, 6.65, 2.97], [4.69, 3.39, 6.25], [0.75, 8.47, 8.09], [9.4, 7.94, 6.58], [9.34, 0.14, 0.12], [7.83, 2.59, 4.23], [8.84, 7.45, 0.56], [4.97, 10.13, 1.76], [9.16, 9.17, 9.2], [6.9, 1.44, 6.87], [0.41, 4.74, 4.96], [10.93, 2.17, 3.58], [5.5, 4.24, 4.24], [7.02, 5.24, 10.63], [6.4, 2.74, 8.92], [5.12, 4.39, 1.31], [4.81, 7.34, 0.3], [1.54, 7.11, 3.81], [0.2, 8.93, 10.99], [2.57, 8.59, 1.58], [3.79, 7.51, 8.36]], "Sr": [[1.04, 1.17, 6.37], [6.0, 10.36, 9.64], [6.1, 8.55, 5.55], [1.48, 4.41, 1.4], [10.15, 9.87, 2.98], [8.79, 6.01, 3.76], [8.23, 4.7, 7.12], [9.08, 3.09, 1.15]]}}, "density": {"method": "The volume that VASP's r²SCAN+rVV10 gave after the learned potential's quench.", "known_error": "It was 4% from the measured density (root mean square) in 45 oxide glasses and dense films.", "g_per_cm3": 2.84}, "thermal_conductivity": {"method": "Calculated by the harmonic theory of Allen and Feldman, in r²SCAN+rVV10 without spin, by our plane-wave PAW DFT code. That relaxed the cell's atoms again at its volume, to 0.003 eV/Å, and found its force constants by perturbation theory, at 500 eV and Γ. They were interpolated to 4×4×4 wavevectors, with the long-ranged forces of the Born charges. A mode's diffusivity sums its couplings to the others by the heat flux, and we gave that sum's delta function a Gaussian's standard deviation of 1.6 meV, which is four spacings of the lower half of the modes. The modes have Bose–Einstein statistics, and the structure is frozen at every temperature. Anharmonicity, the long free paths of sound waves, any electrons' heat and a film's interfaces are left out.", "known_error": "It usually reads low, and it failed its check on films. For about 55 bulk oxide glasses at room temperature, it gave a median 0.8 of the measured value, and 0.65 to 1.1 for eight in ten. About a quarter of those were measured as diffusivities, which we multiplied by our own heat capacities. For 19 oxide and nitride films the median was 0.8 too, but that range was 0.5 to 1.6, and it predicted the changes between one laboratory's films no better than assuming none. In–Zn and In–Ga–Zn oxides read 0.45 to 0.75, and no oxide of Hf or Zr could be checked. Other temperatures are nearly unchecked, and the cold values can be much lower still, as Si₃N₄'s was at 100 K.", "at_300_k_w_per_m_k": 0.693, "along_x_y_and_z_at_300_k_w_per_m_k": [0.692, 0.654, 0.733], "by_temperature_w_per_m_k": {"100 K": 0.336, "150 K": 0.468, "200 K": 0.565, "250 K": 0.637, "300 K": 0.693, "400 K": 0.77, "500 K": 0.818, "600 K": 0.849}}, "dielectric_response": {"method": "Perturbation theory in r²SCAN+rVV10 by our DFT code, on a shifted 2×2×2 mesh, with the ions' part from the harmonic modes at Γ. One soft mode can dominate that part in a cell.", "known_error": "These weren't themselves checked against measurements. In 356 oxide cells both constants were a median 2% above those of a method in VASP, whose static constant erred by about 25% against measured oxides. That one was 1.6 to 1.8 times too high for five of nine films with much La or Zr, and only 0.4 to 0.6 of the four highest measured constants, those of Nb₂O₅, SrTa₂O₆, LaLuO₃ and a bismuth borate.", "electronic_dielectric_constant": 2.89, "static_dielectric_constant": 7.21, "mean_born_charges_e": {"B": 1.92, "N": -2.13, "O": -1.8, "Si": 3.0, "Sr": 2.46}}, "notes_on_the_results": {"caution": ["In this cell, as last relaxed in r²SCAN+rVV10 by our DFT code, boron has only two neighbours within 2 Å at 1 of 6 sites. The learned potential's fast quench often leaves such atoms, which a real glass needn't have. In r²SCAN+rVV10, cells with them typically have a harmonic mode at 1,800 to 2,100 cm⁻¹, which cells without them lack."]}, "run_times": ["r²SCAN+rVV10 relaxation, perturbation theory with a field and Allen–Feldman sums in our DFT code (96 atoms): 302 s on 16 vCPUs (AMD EPYC)."]}